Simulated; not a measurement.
{"formula": "Sr3As4", "space_group": "Fdd2", "property": "band gap under pressure", "method": {"name": "r²SCAN+rVV10, from cells of slightly less and more volume with the shape and atoms relaxed, at 0 K", "program": "dft", "known_error": "In our tests of r²SCAN on nine mostly stiff crystals without moments, the gap's dE/d ln V was on average 1.0 eV from the measured one and its dE/dP 7 meV per GPa, though a soft crystal's error per GPa can be many times that."}, "caution": "Some of these results are doubtful; see the notes after them.", "values": {"gap_slope_with_pressure_meV_per_GPa": -26.1, "gap_slope_with_log_volume_eV": 1.13, "least_direct_gap_slope_with_log_volume_eV": 0.77, "hydrostatic_bulk_modulus_GPa": 43.2}, "structure": {"cell": {"a": 14.845, "b": 17.854, "c": 5.975}, "sites": [["Sr", "8a", 0, 0, 0], ["Sr", "16b", 0.002, 0.1672, 0.4745], ["As", "16b", 0.0859, 0.3299, 0.4811], ["As", "16b", 0.0859, 0.4978, 0.001]], "relaxed_in": "r²SCAN+rVV10", "starting_structure": "a measured one from the Crystallography Open Database"}, "ground_state": {"method": "r²SCAN+rVV10", "program": "dft", "energy_above_hull_meV_per_atom": 0, "band_gap_eV": 0.83, "magnetic_order": "none"}, "notes_on_the_results": {"notes": ["With 2% less and more volume (steps of 0.02 in ln V), and the shape and atoms relaxed, the pressure changes by +0.91 and −0.82 GPa, which is a bulk modulus of 43.2 GPa. Each 1% of volume changes a by 0.35%, b by 0.31% and c by 0.34%.", "The r²SCAN+rVV10 gap changes by −23 meV when squeezed and by +22 meV when stretched, so dE/d ln V is 1.13 eV and dE/dP is −26.1 meV per GPa.", "The least direct gap changes by −16 meV when squeezed and by +15 meV when stretched, so its dE/d ln V is 0.77 eV and its dE/dP is −17.8 meV per GPa.", "A slope of under 1 eV in the volume is within the method's error, so even its sign is unsure.", "The remaining notes are on the crystal's structure and ground state.", "At its size, the gap in r²SCAN+rVV10 is typically 20 to 40% too narrow, by our tests, and can be under half the real one."]}, "run_times": {"this_property": ["r²SCAN+rVV10 relaxation in a fixed cell, 6 runs (14 atoms, 160 k-points): from 21 s (1 step) to 45 s (4 steps) on 16 vCPUs, summing to 3.5 min.", "r²SCAN+rVV10 single point with band energies, 3 runs (14 atoms, bands at 26 k-points): from 13 s (75 k-points) to 15 s (81 k-points) on 16 vCPUs (AMD EPYC), summing to 43 s.", "Together these used 67 vCPU-minutes."]}}